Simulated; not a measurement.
{"formula": "InGeTe", "space_group": "R-3m", "property": "Bader charges", "method": {"name": "r²SCAN+rVV10, with Bader's analysis of the density", "program": "our DFT code", "known_error": "In our tests on over 100 crystals, our DFT code's and VASP's mean charges of an element differed by 0.01 e in the median, and by about 0.3 e at most, in perchlorates, where our DFT code's match a calculation with all the electrons."}, "notes": ["A Bader charge is not an oxidation state: in a salt it's usually smaller, and in an alloy it also counts how the atoms share the space.", "Our own script averages the atoms' charges, and gives any maximum of the density on a bond between two like atoms of a non-metal or metalloid to those atoms.", "Electrons between the atoms, as in an electride, count as an atom's unless the density has a maximum there.", "The values leave out spin–orbit coupling."], "caution": "The crystal's structure or ground state is in some doubt; see the notes after the results.", "structure": {"cell": {"a": 4.185, "c": 36.903}, "sites": [["In", "6c", 0, 0, 0.2481], ["Ge", "6c", 0, 0, 0.1771], ["Te", "6c", 0, 0, 0.3794]], "relaxed_in": "r²SCAN+rVV10", "starting_structure": "a calculated one from the Alexandria database"}, "values": {"mean_charges_e": {"In": 0.66, "Ge": -0.1, "Te": -0.56}, "mean_basin_volumes_Å3": {"In": 24.8, "Ge": 26.3, "Te": 42.1}}, "ground_state": {"method": "r²SCAN+rVV10", "program": "our DFT code", "energy_above_hull_meV_per_atom": 38, "magnetic_order": "none"}, "notes_on_the_results": {"notes": ["The remaining notes are on the crystal's structure and ground state.", "The ground state's bands, in r²SCAN+rVV10, touch or overlap only slightly, and that functional can close a real gap."]}, "run_times": {"this_property": ["Our DFT code, r²SCAN+rVV10 single point with Bader charges (6 atoms, 196 k-points): 13 s on 4 vCPUs (AMD EPYC)."]}}